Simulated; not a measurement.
{"formula": "Cu(SeO2)2(AsF6)2", "space_group": "C2", "property": "effective masses", "method": {"name": "r²SCAN without spin–orbit coupling or phonons, as the bare bands' conductivity masses, averaged over each edge's carriers at 300 K", "program": "The DFT code and BoltzTraP2 26.3.1"}, "notes": ["A carrier's mass is the harmonic mean over directions.", "The distance to the next band is the least at one k-point, among the states within 0.1 eV of the edge.", "A density-of-states mass is that of one band with both spins which would hold as many carriers.", "The moments are held in their order, which a real crystal may have lost at 300 K. Another order, even of nearly the same energy, can halve or double a heavy mass.", "Values are capped at 50 mₑ. A heavier mass is only rough, and the interpolation's noise can make it far too light.", "Coordinates of k are in the reciprocal axes of the conventional cell.", "The remaining notes are on the crystal's structure and ground state.", "r²SCAN binds monovalent Cu in oxides too weakly against divalent Cu and the metal, by about 0.1 eV for each Cu atom in our test against measurement. So it makes Cu₂O unstable against CuO and Cu, though the real one is stable.", "r²SCAN can choose the wrong magnetic order, or give one to a crystal that really has none."], "caution": "Some of these results are doubtful; see the notes after them.", "structure": {"cell": {"a": 14.616, "b": 8.917, "c": 11.74, "beta": 127.97}, "sites": [["Cu", "2a", 0, 0, 0], ["Cu", "2b", 0, 0.2528, 0.5], ["As", "4c", 0.0941, 0.3197, 0.8964], ["As", "4c", 0.2127, 0.5635, 0.6121], ["Se", "4c", 0.0718, 0.7973, 0.8194], ["Se", "4c", 0.2336, 0.0409, 0.683], ["O", "4c", 0.0266, 0.8424, 0.9127], ["O", "4c", 0.1049, 0.0972, 0.5394], ["O", "4c", 0.106, 0.944, 0.7745], ["O", "4c", 0.2013, 0.6737, 0.2028], ["F", "4c", 0.0227, 0.1547, 0.9005], ["F", "4c", 0.0273, 0.4239, 0.1673], ["F", "4c", 0.036, 0.2663, 0.7214], ["F", "4c", 0.1188, 0.5924, 0.4262], ["F", "4c", 0.1197, 0.412, 0.5875], ["F", "4c", 0.1304, 0.6817, 0.6334], ["F", "4c", 0.149, 0.3536, 0.0726], ["F", "4c", 0.1622, 0.472, 0.8897], ["F", "4c", 0.1974, 0.0252, 0.2029], ["F", "4c", 0.2009, 0.2088, 0.3653], ["F", "4c", 0.2105, 0.9349, 0.4093], ["F", "4c", 0.2153, 0.209, 0.9623]], "relaxed_in": "r²SCAN", "starting_structure": "a calculated one from the Open Quantum Materials Database"}, "values": {"electron_mass_mₑ": "over 50", "electron_masses_by_direction_mₑ": {"at 15° from a": "over 50", "along b": "over 50", "at 15° from the normal to the ab plane": "over 50"}, "electron_density_of_states_mass_mₑ": 11, "effective_density_of_conduction_states_at_300_K_per_cm3": 9.3e+20, "conduction_bottom_at": "zone-boundary point k = (1, 0, 0)", "distance_to_the_next_conduction_band_of_its_spin_eV": 0.18, "distance_to_the_conduction_bottom_of_the_other_spin_eV": 0.91, "hole_mass_mₑ": "over 50", "hole_masses_by_direction_mₑ": {"at 5° from c": "over 50", "at 5° from the normal to the bc plane": "over 50", "along b": "over 50"}, "hole_density_of_states_mass_mₑ": 13, "effective_density_of_valence_states_at_300_K_per_cm3": 1.2e+21, "valence_top_at": "zone-boundary point k = (1, 0, 0)", "distance_to_the_next_valence_band_of_its_spin_eV": 0.24, "distance_to_the_valence_top_of_the_other_spin_eV": 0.28}, "ground_state": {"method": "r²SCAN", "program": "dft", "energy_above_hull_meV_per_atom": 14, "magnetic_order": "ferromagnetic", "kind_of_order_is_decided_in_this_method": false}, "notes_on_the_results": {"notes": ["Electrons, whose edge lies at the zone-boundary point k = (1, 0, 0): 110 mₑ at 15° from a, 280 along b and 500 at 15° from the normal to the ab plane, with a harmonic mean of 200. Their density-of-states mass, that of one band with both spins which would hold as many carriers as all their valleys do, is 11.1 mₑ. At the edge's own wavevector, the next band of its spin lies 0.24 eV higher. Among the states within 0.1 eV of the edge, that vertical distance falls to about 0.18 eV. The other spin's edge lies about 0.91 eV higher.", "Holes, whose edge lies at the zone-boundary point k = (1, 0, 0): 170 mₑ at 5° from c, 1200 at 5° from the normal to the bc plane and 1900 along b, with a harmonic mean of 420. Their density-of-states mass, that of one band with both spins which would hold as many carriers as all their valleys do, is 13.1 mₑ. At the edge's own wavevector, the next band of its spin lies 0.26 eV lower. Among the states within 0.1 eV of the edge, that vertical distance falls to about 0.24 eV. The other spin's edge lies about 0.28 eV lower.", "HSE06 puts the valence top at Γ, so the holes' masses may differ from these.", "The gap of these bands, 1.40 eV, is well under HSE06's, 3.89, but HSE06 can overstate the gaps of such compounds, so either may be the nearer.", "The remaining notes are on the crystal's structure and ground state.", "The crystal's relaxation began in space group Fdd2 with 42 atoms in the primitive cell, and didn't keep that symmetry.", "The magnetic order is undecided, since the lowest states are too close to rank with confidence.", "Without a U, the gap in r²SCAN of a compound with moments on an open d shell can be several times too narrow."], "on_the_method": {"known_error": "We have no test on magnets or on bands as narrow as its electrons' and holes', whose masses depend strongly on the functional, and whose real carriers often hop as small polarons."}}, "run_times": {"this_property": ["r²SCAN single point with band energies, 6 runs (42 atoms, 100 k-points, spin-polarised): from 2.0 min (bands at 28 k-points) to 9.9 min (bands at 160 k-points) on 16 vCPUs, summing to 41 min.", "BoltzTraP2, band interpolation and Boltzmann transport (42 atoms, 6 bands, 51 irreducible k-points): 3 s on 4 vCPUs (Intel Xeon).", "Together these used 11 vCPU-hours."]}}